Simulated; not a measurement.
{"formula": "RbPb2YCl8", "space_group": "P2/m", "property": "band gap", "method": {"name": "HSE06, without phonons or spin–orbit coupling, but for the values that name the coupling", "program": "dft", "known_error": "In our tests on ten halides of Tl or Pb, HSE06 without spin–orbit coupling missed the measured gap by 0.3 eV on average, either way."}, "notes": ["The change that spin–orbit coupling makes to the gap is from HSE06 made self-consistent with it.", "If this is a halide perovskite, its gap with the coupling is far too narrow: in our tests by 0.5 eV with germanium, and in static cubic cells by 1.1 to 2.1 with tin and 1.5 with lead.", "Coordinates of k are in the reciprocal axes of the conventional cell."], "values": {"band_gap_eV": 4.38, "gap_type": "direct", "valence_top_at": "zone-boundary point k = (0.5, 0, 0)", "conduction_bottom_at": "zone-boundary point k = (0.5, 0, 0)", "least_direct_gap_eV": 4.38, "band_gap_with_spin_orbit_eV": 3.82, "least_direct_gap_with_spin_orbit_eV": 3.82}, "structure": {"cell": {"a": 6.482, "b": 8.889, "c": 6.628, "beta": 90.58}, "sites": [["Rb", "1a", 0, 0, 0], ["Pb", "2l", 0.5, 0.2502, 0.5], ["Y", "1b", 0, 0.5, 0], ["Cl", "2m", 0.2585, 0, 0.6047], ["Cl", "2n", 0.229, 0.5, 0.6669], ["Cl", "4o", 0.2475, 0.2892, 0.1425]], "relaxed_in": "r²SCAN+rVV10", "starting_structure": "a calculated one from the Alexandria database"}, "ground_state": {"method": "r²SCAN+rVV10", "program": "dft", "energy_above_hull_meV_per_atom": 81, "band_gap_eV": 3.78, "band_gap_with_spin_orbit_eV": 3.22, "magnetic_order": "none"}, "run_times": {"this_property": ["HSE06 single point with band energies, 2 runs (12 atoms): 7 s (16 k-points, bands at 5 k-points) and 13 s (12 k-points, bands at 1 k-point) on 16 vCPUs.", "HSE06+SOC single point with band energies (12 atoms, 12 k-points, bands at 1 k-point): 56 s on 16 vCPUs (Intel Xeon).", "Together these used 20 vCPU-minutes."]}}